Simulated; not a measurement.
{"formula": "K4Sc3GaO8", "space_group": "R-3m", "property": "band gap", "method": {"name": "HSE06, without phonons or spin–orbit coupling, but for the values that name the coupling", "program": "dft", "known_error": "In our tests on crystals other than halides to which it gave 4 to 6 eV, HSE06 missed 14 measured band gaps by 0.4 eV on average, nearly always too narrow, and 28 edges of absorption by as much, either way."}, "notes": ["Whether the gap is direct is left open, since the calculated cell is nearly 4 copies of a smaller one, whose bands it folds together."], "structure": {"cell": {"a": 6.346, "c": 18.273}, "sites": [["K", "3a", 0, 0, 0], ["K", "9e", 0.5, 0, 0], ["Sc", "9d", 0.5, 0, 0.5], ["Ga", "3b", 0, 0, 0.5], ["O", "6c", 0, 0, 0.2258], ["O", "18h", 0.1623, 0.8377, 0.5589]], "relaxed_in": "r²SCAN", "starting_structure": "a calculated one from the Alexandria database"}, "values": {"band_gap_eV": 4.96, "gap_type": null, "least_direct_gap_eV": null, "band_gap_with_spin_orbit_eV": 4.94}, "ground_state": {"method": "r²SCAN", "program": "dft", "energy_above_hull_meV_per_atom": 65, "band_gap_eV": 3.89, "magnetic_order": "none"}, "notes_on_the_results": {"notes": ["The gap with spin–orbit coupling is HSE06's, less the 0.02 eV that the coupling takes from the gap in r²SCAN on this structure."]}, "run_times": {"this_property": ["HSE06 single point with band energies (16 atoms, 25 k-points, bands at 3 k-points): 16 s on 16 vCPUs (Intel Xeon).", "r²SCAN+SOC single point with band energies (16 atoms, 4×4×4 k-mesh, with a search for the band edges over many further k-points): 17 s on 16 vCPUs (Intel Xeon).", "Together these used 8.8 vCPU-minutes.", "Of these, the runs added for a study of the band edges with spin–orbit coupling (methods run: r²SCAN+SOC) used 4.5 vCPU-minutes.", "A calculation may also rest on runs that weren't added for it."]}}